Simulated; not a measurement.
{"formula": "Ta2NiS5", "space_group": "Cmcm", "property": "surface energy and work function", "of": {"face": "(0 1 0)", "termination": "2 S, with 2 S at 0.77 Å and S at 1.15 Å beneath it as cut"}, "method": {"name": "r²SCAN+rVV10 on a slab", "program": "dft", "known_error": "In our r²SCAN tests, work functions were 0.2 eV too low on average and up to 0.7 (37 faces of 16 crystals), and five elements' mean surface energies within 21% of measurement; compounds' are untested."}, "notes": ["The surface stress is rough: in our test on one face of a metal, it went from 0.8 to 1.9 N/m with the mesh and the thickness.", "Layers, chains or molecules can stay where the learned potential left them, with forces under the limit, so the outer atoms' moves are unsure.", "The cut breaks no bond between nearest neighbours.", "The slab is bare and stoichiometric. A learned potential (PET-OMat) chose its cut and starting positions, from which r²SCAN+rVV10 relaxed it. A reconstruction may have been missed, and no other thickness was tried.", "The values leave out spin–orbit coupling."], "caution": "The crystal's structure or ground state is in some doubt; see the notes after the results.", "values": {"surface_energy_J_per_m2": 0.16, "cleavage_energy_meV_per_A2": 20.5, "work_function_eV": 5.52, "tensile_surface_stress_averaged_over_directions_N_per_m": 0.1, "outer_atoms_move_out_from_slab_middle_A": {"S": 0.02}}, "structure": {"cell": {"a": 3.415, "b": 12.221, "c": 15.107}, "sites": [["Ni", "4c", 0, 0.2003, 0.25], ["Ta", "8f", 0, 0.2777, 0.6092], ["S", "4c", 0, 0.8196, 0.25], ["S", "8f", 0, 0.0862, 0.1368], ["S", "8f", 0, 0.3512, 0.0493]], "relaxed_in": "r²SCAN+rVV10", "starting_structure": "a calculated one from the Materials Project", "slab": {"atoms": 32, "thickness_A": 12.2, "surface_cell": {"a": 3.41, "b": 15.11, "gamma": 90.0}}}, "ground_state": {"method": "r²SCAN+rVV10", "program": "dft", "energy_above_hull_meV_per_atom": 1, "magnetic_order": "none"}, "notes_on_the_results": {"notes": ["The remaining notes are on the crystal's structure and ground state.", "The ground state's bands, in r²SCAN+rVV10, touch or overlap only slightly, and that functional can close a real gap."]}, "run_times": {"this_property": ["The learned potential PET-OMat, first guess at the structure, which DFT may not use (16 atoms): 13 s on 4 vCPUs (AMD EPYC).", "The learned potential PET-OMat, screening and relaxations of candidate slabs, 3 runs (at most 112 atoms): from 84 s (1 face) to 6.2 min (13 faces) on 16 vCPUs (AMD EPYC), summing to 9.6 min.", "r²SCAN+rVV10 relaxation in a fixed cell, 2 runs (32 atoms, 33 k-points, cell with vacuum): 28 s (4 steps) and 76 s (6 steps) on 16 vCPUs (AMD EPYC).", "r²SCAN+rVV10 single point, 2 runs (32 atoms, 64 k-points, cell with vacuum): 35 to 65 s each on 16 vCPUs (AMD EPYC).", "r²SCAN+rVV10 single point (16 atoms, 704 k-points): 2.0 min on 4 vCPUs (Intel Xeon 6975P-C).", "r²SCAN+rVV10 single point, 3 runs: from 30 s (16 atoms, 704 k-points) to 2.0 min (64 atoms, 32 k-points, cell with vacuum) on 16 vCPUs, summing to 3.4 min.", "r²SCAN+rVV10 relaxation in a fixed cell (64 atoms, 22 k-points, cell with vacuum, 5 steps): 7 s on one H100 GPU.", "Together these used 4.5 vCPU-hours and 7 s of an H100.", "These runs were for 3 cuts of its faces together."]}}